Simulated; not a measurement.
{"formula": "K2SnCl6", "space_group": "P2_1/c", "property": "Seebeck coefficient against doping and temperature", "of": {"carriers": "holes"}, "method": {"name": "Boltzmann equation at a constant relaxation time, on r²SCAN's bands with spin–orbit coupling and without rVV10", "program": "The DFT code and BoltzTraP2 26.3.1", "known_error": "In our only tests with gaps over 1 eV in r²SCAN, on three oxides and TiCoSb, whose gaps reach 2.2 eV, it fell short of all 14 measured coefficients, typically by a third. Our checks add no k-points between the lines that a note describes, so a value can occasionally be off by several times what they show, above all where many bands cross near an edge, as in a supercell."}, "notes": ["Each mass is that of one parabolic band with as many holes and the same conductivity or Seebeck coefficient.", "The values without an axis are for grains of all orientations side by side. In so low a symmetry the axes are the conductivity's principal ones, which are found anew at each doping and temperature.", "While one sign of carrier conducts, the coefficient depends on how the relaxation time changes with energy, and not on its length. The second set of values has scattering in proportion to the density of states, which in doped crystals missed measurements by more, nearly always falling short, and sometimes had the wrong sign.", "Doping only moves the Fermi level in the static crystal's bands, which is crude at 10²¹ per cm³. Phonon drag and polarons are left out, and whether the crystal can be so doped or so heated isn't calculated.", "The remaining notes are on the crystal's structure and ground state.", "The gap of a halide in r²SCAN+rVV10 is typically 25 to 35% too narrow, by our tests."], "caution": "Some of these results are doubtful; see the notes after them.", "values": {"net_doping_per_cm3": [1e+18, 1e+19, 1e+20, 1e+21], "seebeck_coefficient_microvolt_per_K": {"300 K": [735, 537, 339, 148], "600 K": [803, 605, 407, 210], "900 K": [844, 645, 447, 250]}, "seebeck_coefficient_with_scattering_by_density_of_states_microvolt_per_K": {"300 K": [684, 486, 290, 106], "600 K": [768, 569, 372, 179], "900 K": [818, 620, 422, 227]}, "seebeck_coefficient_by_axis_microvolt_per_K": {"best conducting": {"300 K": [727, 528, 331, 137], "600 K": [791, 592, 394, 197], "900 K": [830, 632, 434, 236]}, "second": {"300 K": [743, 544, 347, 155], "600 K": [817, 618, 420, 224], "900 K": [856, 657, 459, 262]}, "third": {"300 K": [744, 545, 348, 160], "600 K": [810, 611, 413, 216], "900 K": [850, 652, 453, 256]}}, "conductivity_over_relaxation_time_1e18_per_ohm_m_s": {"300 K": [0.0078, 0.078, 0.77, 6.8], "600 K": [0.0051, 0.051, 0.51, 4.7], "900 K": [0.0038, 0.038, 0.38, 3.6]}, "conductivity_over_relaxation_time_by_axis_1e18_per_ohm_m_s": {"best conducting": {"300 K": [0.011, 0.11, 1.1, 9.5], "600 K": [0.0068, 0.068, 0.67, 6.0], "900 K": [0.0048, 0.048, 0.47, 4.4]}, "second": {"300 K": [0.0061, 0.061, 0.61, 5.5], "600 K": [0.0043, 0.043, 0.43, 4.0], "900 K": [0.0034, 0.034, 0.34, 3.3]}, "third": {"300 K": [0.006, 0.06, 0.6, 5.4], "600 K": [0.0042, 0.042, 0.42, 3.9], "900 K": [0.0033, 0.033, 0.32, 3.1]}}, "fermi_level_below_the_valence_band_top_eV": {"300 K": [-0.16, -0.1, -0.04, 0.03], "600 K": [-0.38, -0.26, -0.14, -0.01], "900 K": [-0.62, -0.44, -0.26, -0.08]}, "conductivity_mass_in_electron_masses": {"300 K": [3.6, 3.6, 3.7, 4.1], "600 K": [5.5, 5.5, 5.6, 6.1], "900 K": [7.4, 7.4, 7.4, 7.9]}, "seebeck_mass_in_electron_masses": {"300 K": [6.5, 6.5, 6.5, 6.0], "600 K": [5.5, 5.5, 5.5, 5.3], "900 K": [5.0, 5.0, 5.0, 4.9]}, "highest_power_factor_over_relaxation_time_1e10_W_per_m_K2_s": {"300 K": 16, "600 K": 21, "900 K": 22}, "doping_at_that_power_factor_per_cm3": {"300 K": 7e+20, "600 K": 1e+21, "900 K": 1e+21}, "seebeck_coefficient_at_that_power_factor_microvolt_per_K": {"300 K": 179, "600 K": 210, "900 K": 250}, "gap_of_these_bands_eV": 3.28}, "structure": {"cell": {"a": 6.971, "b": 7.027, "c": 12.095, "beta": 124.76}, "sites": [["K", "4e", 0.2633, 0.044, 0.7514], ["Sn", "2a", 0, 0, 0], ["Cl", "4e", 0.1887, 0.0006, 0.2431], ["Cl", "4e", 0.2287, 0.7197, 0.0237], ["Cl", "4e", 0.3086, 0.2065, 0.0293]], "relaxed_in": "r²SCAN+rVV10", "starting_structure": "a calculated one from the Materials Project"}, "ground_state": {"method": "r²SCAN+rVV10", "program": "dft", "energy_above_hull_meV_per_atom": 0, "magnetic_order": "none"}, "notes_on_the_results": {"notes": ["The bands have a gap of 3.28 eV, against a gap of 3.29 eV without spin–orbit coupling.", "Within 0.3 eV of their top, the valence bands have maxima at Γ (one valley), at the zone-boundary point k = (0.5, 0.5, −0.5) (one valley, 0.01 eV lower), at Γ (one valley, 0.04 eV lower), at the zone-boundary point k = (0, 0, 0.5) (one valley, 0.08 eV lower) and further off at other points. Here k is in the reciprocal axes of the conventional cell. Valleys with a barrier of under 15 meV between them count as one. Where two bands cross, the interpolation can make the crossing look like a valley.", "The sums count the calculated bands' states within 1.2 eV of the band edges, with BoltzTraP2's limit on the Fermi function's argument (fd._FD_XMAX) set to 60. For the second set, our script finds the mean squared velocity at each energy in bins of 0.005 meV, on up to eight randomly shifted k-meshes.", "BoltzTraP2 interpolated the bands from 358 k-points that symmetry leaves distinct, and misses further points near the edges by about 1 meV. The crystal's lattice planes lie up to 9.9 Å apart, so each k-point near a band edge was put on a line of 12 across the zone, at right angles to those planes. As a check, the sums were repeated with lines of half as many, and with a Fourier series that is smoother from one line to the next, each time with other random shifts. That changes the given tables of Seebeck coefficients and conductivities by 5% or less, with a coefficient's size taken as at least 86 μV/K and at most 500.", "The highest power factor is sought among the dopings of 10¹⁷ to 10²¹ per cm³ that give the coefficient the carriers' own sign, and leave the Fermi level within 0.5 eV of the gap. At 600 and 900 K it is still rising at one of those limits."]}, "run_times": {"this_property": ["r²SCAN single point (18 atoms, 24 k-points): 13 s on 4 vCPUs (AMD EPYC).", "r²SCAN single point (18 atoms, 90 k-points): 14 s on 16 vCPUs (AMD EPYC).", "r²SCAN single point with band energies, 3 runs (18 atoms, 24 k-points): from 9 s (bands at 27 k-points) to 19 s (bands at 69 k-points) on 16 vCPUs (AMD EPYC), summing to 37 s.", "r²SCAN+SOC single point with band energies, 2 runs (18 atoms, 24 k-points): 57 s (bands at 30 k-points) and 2.3 min (bands at 124 k-points) on 16 vCPUs (Intel Xeon).", "r²SCAN+SOC single point with band energies (18 atoms, 24 k-points, bands at 242 k-points): 3.5 min on 16 vCPUs (Intel Xeon).", "BoltzTraP2, band interpolation and Boltzmann transport, 3 runs (18 atoms, 24 bands): from 16 s to 20 s (both of those: 358 irreducible k-points) on 4 vCPUs (AMD EPYC), summing to 53 s.", "BoltzTraP2, band interpolation and search for valleys (18 atoms, 24 bands, 122 irreducible k-points): 2 s on 4 vCPUs (Intel Xeon).", "Together these used 2.1 vCPU-hours."]}}